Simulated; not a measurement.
{"formula": "Ti5NbIr6", "space_group": "Immm", "property": "electric field gradients and quadrupole couplings", "method": {"name": "r²SCAN", "program": "dft", "known_error": "These runs use's own PAW data, which differ from the ground state's."}, "notes": ["The gradients are for atoms at rest. Vzz is the tensor's principal value of largest size. A coupling is the size of eQVzz/h, for the isotope's tabulated quadrupole moment Q (Stone, IAEA, INDC(NDS)-0833, 2021). A site's number counts its element's sites in the structure's order.", "Spin–orbit coupling is left out, which can move the gradients at and beside Ir. In our tests it moved some heavy elements' by next to nothing, and Bi's in Bi₂Se₃ by over half."], "caution": "Some of these results are doubtful; see the notes after them.", "values": {"sites": {"Ti1": {"Vzz_1e21_V_per_m2": 1.8, "asymmetry": 0.66, "isotope": "49Ti", "quadrupole_coupling_size_MHz": 10.7, "highest_NQR_line_MHz": 2.2}, "Ti2": {"Vzz_1e21_V_per_m2": 1.59, "asymmetry": 0.59, "isotope": "49Ti", "quadrupole_coupling_size_MHz": 9.52, "highest_NQR_line_MHz": 1.96}, "Ti3": {"Vzz_1e21_V_per_m2": 1.21, "asymmetry": 0.31, "isotope": "49Ti", "quadrupole_coupling_size_MHz": 7.24, "highest_NQR_line_MHz": 1.54}, "Nb": {"Vzz_1e21_V_per_m2": 3.48, "asymmetry": 0.28, "isotope": "93Nb", "quadrupole_coupling_size_MHz": 26.9, "highest_NQR_line_MHz": 4.45}, "Ir1": {"Vzz_1e21_V_per_m2": -7.68, "asymmetry": 0.16, "Vzz_axis": "along b", "isotope": "191Ir", "quadrupole_coupling_size_MHz": 152, "highest_NQR_line_MHz": 76.1}, "Ir2": {"Vzz_1e21_V_per_m2": 10.4, "asymmetry": 0.4, "Vzz_axis": "at 24° to its shortest bond (to Ti)", "isotope": "191Ir", "quadrupole_coupling_size_MHz": 205, "highest_NQR_line_MHz": 105}}}, "structure": {"cell": {"a": 4.189, "b": 7.019, "c": 12.233}, "sites": [["Ti", "2a", 0, 0, 0], ["Ti", "4i", 0, 0, 0.3552], ["Ti", "4j", 0.5, 0, 0.1847], ["Nb", "2d", 0.5, 0, 0.5], ["Ir", "4h", 0, 0.2851, 0.5], ["Ir", "8l", 0, 0.2278, 0.1681]], "relaxed_in": "r²SCAN", "starting_structure": "a calculated one from the Alexandria database"}, "ground_state": {"method": "r²SCAN", "program": "dft", "energy_above_hull_meV_per_atom": 0, "magnetic_order": "none"}, "notes_on_the_results": {"notes": ["By Löwdin's projections in the DFT code, Ir1's d orbitals hold 7.96 electrons, and dxy + dx²−y² − (dxz + dyz)/2 − dz² is −0.02, with z along the axis of Vzz; Ir2's d orbitals hold 7.99 electrons, and dxy + dx²−y² − (dxz + dyz)/2 − dz² is −0.01, with z along the axis of Vzz. These counts move charge from anions to cations, so they compare only between sites with like neighbours, and to about 0.03 electron. A positive imbalance makes Vzz more positive, but uneven p orbitals, which aren't counted, often outweigh it.", "The gradient at Ir1 and Ir2 is less sure than the known error says.", "At Ti1, Ti2, Ti3 and Nb, a coarser mesh of k-points may change the gradient by up to a quarter, or by 0.04 × 10²¹ V/m² where it is small."]}, "run_times": {"this_property": ["r²SCAN single point with electric field gradients (12 atoms, 1,080 k-points): 2.2 min on 4 vCPUs (Intel Xeon).", "r²SCAN single point with electric field gradients on a coarser k-mesh as a check (12 atoms, 480 k-points): 44 s on 4 vCPUs (Intel Xeon).", "r²SCAN single point (12 atoms, 480 k-points): 44 s on 4 vCPUs (AMD EPYC).", "Together these used 15 vCPU-minutes."]}}